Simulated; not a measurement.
{"formula": "CuPt2S4", "space_group": "P2/m", "property": "Seebeck coefficient against doping and temperature", "of": {"carriers": "electrons"}, "method": {"name": "Boltzmann equation at a constant relaxation time, on HSE06's bands with spin–orbit coupling, as our own script fitted them to its levels and r²SCAN's", "program": "The DFT code and BoltzTraP2 26.3.1", "known_error": "In our tests on 16 doped crystals with gaps under 1 eV in r²SCAN, it missed 66 measured coefficients by 20 μV/K in the median, and nine in ten by under 70."}, "notes": ["BoltzTraP2 interpolated the bands from 551 k-points that symmetry leaves distinct, and misses further points near the edges by about 2 meV.", "Each mass is that of one parabolic band with as many electrons and the same conductivity or Seebeck coefficient. Those are of the electrons alone, and count the undoped crystal's own among them.", "The values without an axis are for grains of all orientations side by side. In so low a symmetry the axes are the conductivity's principal ones, which are found anew at each doping and temperature.", "While one sign of carrier conducts, the coefficient depends on how the relaxation time changes with energy, and not on its length. The second set of values has scattering in proportion to the density of states, which in doped crystals missed measurements by more, nearly always falling short, and sometimes had the wrong sign.", "Doping only moves the Fermi level in the static crystal's bands, which is crude at 10²¹ per cm³. Phonon drag and polarons are left out, and whether the crystal can be so doped or so heated isn't calculated.", "The remaining notes are on the crystal's structure and ground state.", "r²SCAN puts Cu's and Ag's filled d levels too high, so such a compound's gap is typically 0.6 to 1.1 eV too narrow, and can close."], "caution": "Some of these results are doubtful; see the notes after them.", "values": {"net_doping_per_cm3": [1e+18, 1e+19, 1e+20, 1e+21], "seebeck_coefficient_microvolt_per_K": {"300 K": [-384, -210, -118, -50], "600 K": [-564, -373, -215, -99], "900 K": [-560, -469, -286, -136]}, "seebeck_coefficient_with_scattering_by_density_of_states_microvolt_per_K": {"300 K": [-296, -115, -13, -11], "600 K": [-415, -223, -70, -18], "900 K": [-481, -311, -135, -35]}, "seebeck_coefficient_by_axis_microvolt_per_K": {"best conducting": {"300 K": [-380, -205, -116, -53], "600 K": [-562, -370, -214, -101], "900 K": [-637, -470, -287, -138]}, "second": {"300 K": [-381, -204, -109, -53], "600 K": [-547, -356, -199, -102], "900 K": [-395, -486, -299, -141]}, "third": {"300 K": [-398, -226, -132, -43], "600 K": [-588, -396, -232, -92], "900 K": [-655, -449, -270, -128]}}, "conductivity_over_relaxation_time_1e18_per_ohm_m_s": {"300 K": [0.077, 0.75, 6.3, 44], "600 K": [0.062, 0.61, 5.5, 41], "900 K": [0.057, 0.49, 4.6, 36]}, "conductivity_over_relaxation_time_by_axis_1e18_per_ohm_m_s": {"best conducting": {"300 K": [0.093, 0.89, 7.2, 51], "600 K": [0.071, 0.7, 6.3, 47], "900 K": [0.062, 0.56, 5.3, 42]}, "second": {"300 K": [0.084, 0.8, 6.1, 47], "600 K": [0.061, 0.6, 5.1, 42], "900 K": [0.058, 0.46, 4.5, 37]}, "third": {"300 K": [0.056, 0.55, 5.5, 36], "600 K": [0.053, 0.52, 5.1, 33], "900 K": [0.05, 0.44, 4.1, 29]}}, "undoped_seebeck_coefficient_microvolt_per_K": {"600 K": -72, "900 K": -25}, "undoped_seebeck_coefficient_with_scattering_by_density_of_states_microvolt_per_K": {"600 K": -658, "900 K": -391}, "undoped_seebeck_coefficient_by_axis_microvolt_per_K": {"best conducting": {"600 K": 434, "900 K": 380}, "second": {"600 K": -740, "900 K": -560}, "third": {"600 K": -655, "900 K": -543}}, "undoped_conductivity_over_relaxation_time_1e18_per_ohm_m_s": {"600 K": 0.00049, "900 K": 0.027}, "undoped_conductivity_over_relaxation_time_by_axis_1e18_per_ohm_m_s": {"best conducting": {"600 K": 0.00081, "900 K": 0.046}, "second": {"600 K": 0.00037, "900 K": 0.019}, "third": {"600 K": 0.00029, "900 K": 0.016}}, "undoped_carriers_of_each_sign_per_cm3": {"600 K": 4400000000000000.0, "900 K": 3e+17}, "fermi_level_above_the_conduction_band_bottom_eV": {"300 K": [-0.04, 0.03, 0.14, 0.31], "600 K": [-0.17, -0.05, 0.09, 0.29], "900 K": [-0.34, -0.17, 0.02, 0.26]}, "conductivity_mass_in_electron_masses": {"300 K": [0.36, 0.38, 0.45, 0.64], "600 K": [0.46, 0.46, 0.51, 0.69], "900 K": [0.58, 0.58, 0.61, 0.78]}, "seebeck_mass_in_electron_masses": {"300 K": [0.43, 0.49, 0.95, 1.7], "600 K": [0.87, 0.91, 1.2, 1.8], "900 K": [1.3, 1.3, 1.4, 1.8]}, "highest_power_factor_over_relaxation_time_1e10_W_per_m_K2_s": {"300 K": 13, "600 K": 40, "900 K": 67}, "doping_at_that_power_factor_per_cm3": {"300 K": 4e+20, "600 K": 8e+20, "900 K": 9e+20}, "seebeck_coefficient_at_that_power_factor_microvolt_per_K": {"300 K": -76, "600 K": -110, "900 K": -141}, "with_a_coefficient_of_at_least_100_microvolt_per_K": {"highest_power_factor_over_relaxation_time_1e10_W_per_m_K2_s": {"300 K": 11}, "doping_at_that_power_factor_per_cm3": {"300 K": 2e+20}, "seebeck_coefficient_at_that_power_factor_microvolt_per_K": {"300 K": -100}}, "gap_of_these_bands_eV": 0.98}, "structure": {"cell": {"a": 6.23, "b": 6.931, "c": 6.417, "beta": 115.22}, "sites": [["Cu", "2m", 0.1612, 0, 0.3577], ["Pt", "1b", 0, 0.5, 0], ["Pt", "1h", 0.5, 0.5, 0.5], ["Pt", "2j", 0.5, 0.2484, 0], ["S", "2m", 0.2468, 0, 0.755], ["S", "2n", 0.2366, 0.5, 0.783], ["S", "4o", 0.2834, 0.2676, 0.2308]], "relaxed_in": "r²SCAN", "starting_structure": "a calculated one from the Materials Project"}, "ground_state": {"method": "r²SCAN", "program": "dft", "energy_above_hull_meV_per_atom": 0, "magnetic_order": "none"}, "notes_on_the_results": {"notes": ["The bands are r²SCAN's, corrected by a fit to HSE06's own levels at 51 k-points. Near the edges the fit misses a point that is left out of it by about 7 meV, on average.", "The bands have a gap of 0.98 eV, against a gap of 0.33 eV in r²SCAN with spin–orbit coupling. HSE06 was made self-consistent on a thin k-mesh, which can widen a narrow gap by about 0.05 eV.", "Within 0.3 eV of their bottom, the conduction bands have minima at the zone-boundary point k = (0.5, 0, −0.5) (one valley), at a point near k = (0.28, 0.5, 0.25) (2 valleys, 0.10 eV higher), at Γ (one valley, 0.16 eV higher) and at a point near k = (0.24, 0.5, 0.25) (2 valleys, 0.18 eV higher). Here k is in the reciprocal axes of the conventional cell. Valleys with a barrier of under 15 meV between them count as one.", "The undoped crystal's own electrons and holes change the coefficient by 10 μV/K or more up to 10¹⁸ per cm³ at 900 K, and the second set's often at heavier doping and lower temperature too. Those values hang on the gap, and on giving electrons and holes the same relaxation time.", "The undoped values hang on the gap, and the coefficient above all on the assumption that electrons and holes have the same relaxation time. At 600 K they hold only for a perfect crystal, since a real one's defects can outnumber so few carriers. At 300 K the gap is too wide for the sums to give them.", "The highest power factor is sought among the dopings of 10¹⁷ to 10²¹ per cm³ that give the coefficient the carriers' own sign, and leave the Fermi level within 0.5 eV of the gap. At 300 K its coefficient is under 100 μV/K in size, so the carriers' own conduction of heat would leave a poor thermoelectric."]}, "run_times": {"this_property": ["r²SCAN+SOC single point with band energies, 10 runs (14 atoms, 72 k-points): from 18 s (bands at 9 k-points) to 47 s (bands at 81 k-points) on 16 vCPUs (AMD EPYC), summing to 6.2 min.", "Gaussian-process model of a hybrid's correction to the bands, 4 runs: 2 s each on 4 vCPUs (AMD EPYC), summing to 8 s.", "HSE06+SOC single point with band energies, 4 runs (14 atoms, 20 k-points, light settings): from 2.3 min (bands at 9 k-points) to 3.0 min (bands at 12 k-points) on 16 vCPUs (AMD EPYC), summing to 11 min.", "BoltzTraP2, band interpolation and Boltzmann transport (14 atoms, 10 bands, 551 irreducible k-points): 7 s on 4 vCPUs (AMD EPYC).", "BoltzTraP2, band interpolation and search for valleys (14 atoms, 10 bands, 551 irreducible k-points): 5 s on 4 vCPUs (AMD EPYC).", "Together these used 4.5 vCPU-hours."]}}